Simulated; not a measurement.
{"formula": "LaAu2Sb", "space_group": "Pmmn", "property": "orbital make-up of the electronic states", "method": {"name": "r²SCAN, with Löwdin's projections of the states", "program": "our DFT code", "known_error": "In our tests on 61 crystals, our DFT code and VASP agreed within 0.05 eV on a centre and 1 point on a share nine times in ten, but another choice of orbitals often changes a share by 10 to 60% of itself, and typically moves a centre by 0.1 eV, or by 0.3 for an early metal's d and 0.7 for a metal's p."}, "notes": ["Our DFT code projects the states on free atoms' orbitals, made orthogonal by Löwdin's method, and our own script averages over energy, so counts and shares are approximate.", "A shell's centre is the mean energy of the middle 80% of its filled states, over all its element's atoms, and its marks are the means around their 10% and 90% points. Its count includes its share of the bonds, so a formally empty shell has one too.", "Energies are from the Fermi level, and states are counted down to −12 eV, or −17 for La 5d, Sb 5s and Sb 5p. A shell may have gaps between its marks, so its centre is a mean and needn't be a level. Weight in a distant band can pull a mark far out, and the centre too.", "Densities of states are of both spins, and are converged to about 5%, except beside narrow peaks and in dips. Those at the Fermi level are averaged over about 0.1 eV, so beside a steep edge they take in its tail.", "The rest of the states lies in shells that aren't named, such as most elements' outer s, or in no orbital, as between the atoms. Most metals' empty p shells aren't projected on, so their neighbours' counts and shares take in part of that weight.", "The d shell of La is wide enough to take in part of the neighbours' states, so its weight in the filled states and at the Fermi level can be too high.", "The f shell of La is empty in the free atom, so its count is mixed in from other states, and its weight in the filled states and at the Fermi level depends much on the projection.", "These states are calculated without spin–orbit coupling, which would split Au 5d and Sb 5p."], "values": {"filled_shells": {"La 5d": {"electrons_per_atom": 2.2, "centre_eV": -2.87, "lower_mark_eV": -6.9, "upper_mark_eV": -0.5}, "La 4f": {"electrons_per_atom": 0.2, "centre_eV": -2.27, "lower_mark_eV": -5.3, "upper_mark_eV": -0.2}, "Au 5d": {"electrons_per_atom": 9.6, "centre_eV": -4.78, "lower_mark_eV": -5.8, "upper_mark_eV": -3.5}, "Sb 5s": {"electrons_per_atom": 1.7, "centre_eV": -9.7, "lower_mark_eV": -10.8, "upper_mark_eV": -3.4}, "Sb 5p": {"electrons_per_atom": 3.6, "centre_eV": -3.47, "lower_mark_eV": -6.4, "upper_mark_eV": -0.8}}, "states_at_the_fermi_level_per_eV_per_atom": 0.36, "mean_states_per_eV_per_atom_in_ranges_from_the_fermi_level": {"−1.5 to 0 eV": 0.41, "−0.3 to 0 eV": 0.31, "0 to 0.3 eV": 0.39, "0 to 1.5 eV": 0.44}, "shares_at_the_fermi_level_percent": {"La 5d": 35, "Sb 5p": 24, "La 4f": 7, "Au 5d": 7, "Sb 5s": 3, "the rest": 23}, "states_at_the_fermi_level_per_eV_per_atom_of_its_element": {"La 5d": 0.5, "La 4f": 0.1, "Au 5d": 0.05, "Sb 5s": 0.044, "Sb 5p": 0.35}}, "structure": {"origin_choice": 2, "cell": {"a": 4.79, "b": 6.862, "c": 5.885}, "sites": [["La", "2a", 0.25, 0.25, 0.1337], ["Au", "4e", 0.25, -0.0027, 0.6722], ["Sb", "2b", 0.25, 0.75, 0.2805]], "relaxed_in": "r²SCAN", "starting_structure": "a calculated one from the Alexandria database"}, "ground_state": {"method": "r²SCAN", "program": "our DFT code", "energy_above_hull_meV_per_atom": 128, "magnetic_order": "none"}, "notes_on_the_results": {"notes": ["Within 1.5 eV of the Fermi level the density of states, per eV and atom and averaged over about 0.1 eV, is highest (0.65) at the lower end of that range. Within 1.5 eV of the Fermi level it is lowest (0.29) at +1.10 eV."]}, "run_times": {"this_property": ["Our DFT code, r²SCAN single point with density of states (8 atoms, 240 k-points, 1,540-point k-mesh for the density of states): 22 s on 16 vCPUs (AMD EPYC)."]}}